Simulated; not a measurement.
{"formula": "IrP2", "space_group": "P2_1/c", "property": "band gap under pressure", "method": {"name": "r²SCAN, from cells of slightly less and more volume with the shape and atoms relaxed, at 0 K", "program": "dft", "known_error": "In our tests of r²SCAN on nine mostly stiff crystals without moments, the gap's dE/d ln V was on average 1.0 eV from the measured one and its dE/dP 7 meV per GPa, though a soft crystal's error per GPa can be many times that."}, "notes": ["The slopes leave out spin–orbit coupling, which can change them."], "values": {"gap_slope_with_pressure_meV_per_GPa": 10.4, "gap_slope_with_log_volume_eV": -2.17, "least_direct_gap_slope_with_log_volume_eV": -2.28, "hydrostatic_bulk_modulus_GPa": 207}, "structure": {"cell": {"a": 5.77, "b": 5.806, "c": 5.87, "beta": 111.32}, "sites": [["Ir", "4e", 0.2279, 0.0011, 0.2085], ["P", "4e", 0.1654, 0.1235, 0.8119], ["P", "4e", 0.3422, 0.6183, 0.1298]], "relaxed_in": "r²SCAN", "starting_structure": "a calculated one from the Materials Project"}, "ground_state": {"method": "r²SCAN", "program": "dft", "energy_above_hull_meV_per_atom": 0, "band_gap_eV": 0.74, "band_gap_with_spin_orbit_eV": 0.74, "magnetic_order": "none"}, "notes_on_the_results": {"notes": ["With 2% less and more volume (steps of 0.02 in ln V), and the shape and atoms relaxed, the pressure changes by +4.34 and −3.96 GPa, which is a bulk modulus of 207 GPa. Each 1% of volume changes a by 0.36%, b by 0.30% and c by 0.31%, and the angles too.", "The r²SCAN gap changes by +44 meV when squeezed and by −43 meV when stretched, so dE/d ln V is −2.17 eV and dE/dP is 10.4 meV per GPa.", "The least direct gap changes by +44 meV when squeezed and by −47 meV when stretched, so its dE/d ln V is −2.28 eV and its dE/dP is 11.0 meV per GPa.", "The remaining notes are on the crystal's structure and ground state.", "At its size, the gap in r²SCAN is typically 20 to 40% too narrow, by our tests, and can be under half the real one."]}, "run_times": {"this_property": ["r²SCAN relaxation in a fixed cell, 7 runs (12 atoms, 240 k-points): from 13 s (2 steps) to 30 s (5 steps) on 16 vCPUs, summing to 2.5 min.", "r²SCAN single point with band energies, 2 runs (12 atoms): 4 s (150 k-points, bands at 98 k-points) and 5 s (128 k-points, bands at 58 k-points) on 16 vCPUs (AMD EPYC).", "r²SCAN single point with band energies (12 atoms, 128 k-points, bands at 56 k-points): 28 s on 4 vCPUs (Intel Xeon).", "Together these used 44 vCPU-minutes."]}}